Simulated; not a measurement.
{"property": "migration barrier of a dopant or an impurity", "host": "Ru", "host_structure": "hcp", "guest": "Co", "defect": "Co on a site of Ru, paired with a vacancy of Ru", "definition": "The highest point of the lowest path that was found on which the guest can travel without end in at least one direction, counted from the defect's lowest form (a form is a relaxed local minimum). As for diffusion in equilibrium, the path needn't pass through that form, though a guest that starts there has to get out of it first. Only paths on which the vacancy stays within 3.8 Å of the guest's site count, so the path has any way that the vacancy needs round the guest as well as their exchange. It leaves out the energy to form the vacancy.", "method": "Plane-wave PAW DFT in our DFT code, on the host's r²SCAN lattice, with the supercell fixed and all atoms free. Forms were relaxed from many starts and joined by climbing-image elastic bands, in r²SCAN at 420 eV, in 96 sites with 2×2×2 k-points. In all it took 9 relaxations and 15 bands in r²SCAN. r²SCAN's barrier is from single points on the deciding structures, at 520 eV with 4×4×4 k-points. The moments were free, from one start in which none was reversed. There is no zero-point, thermal, spin–orbit or added dispersion term.", "known_errors": "r²SCAN missed 10 measured activation energies of solutes in Cu and Al by 0.23 eV on average (at worst 0.56 too low). No other host was checked. The search can miss a lower form or path. A second one, with other random starts and twice the effort, moved 3 of 97 barriers by over 0.1 eV. VASP, on the same structures, came within 0.02 eV of 18 r²SCAN barriers of closed-shell defects in hosts with a gap, on average, and 0.11 at worst.", "migration_barrier_eV": {"r2SCAN": 2.01}, "r2SCAN_barrier_is_for_travel": "in all three dimensions", "highest_hop_in_which_the_guest_moves": {"top_over_the_lowest_form_eV": {"r2SCAN": 1.44}, "top_over_its_own_lower_end_in_r2SCAN_as_relaxed_eV": 1.37}, "diffusion_by_thermal_vacancies": {"about": "The activation energy is the formation energy, less the binding (positive if they attract), plus the migration barrier, all in r²SCAN.", "r2SCAN_vacancy_formation_eV": 2.89, "r2SCAN_binding_of_the_lowest_pair_eV": 0.1, "r2SCAN_activation_energy_eV": 4.8}, "directions": {"about": "These are r²SCAN's as relaxed, and those by extent count from form A. Directions and planes are in the conventional cell, and stand for their equivalents, which together may span more dimensions than one path does. All but the lowest had a lighter search, and so are upper bounds.", "r2SCAN_barriers_by_extent_of_travel_eV": {"in all three dimensions": 1.99}}, "path": {"about": "Structures and energies here are r²SCAN's as relaxed, before the final single points, and energies count from form A. A letter stands for all of a form's copies by symmetry, and a hop may be taken either way. Up to five of the lowest forms are listed, with those on the path. Other atoms than those named may lie well off their sites.", "forms": {"A": {"r2SCAN_energy_eV": 0.0, "is": "Co on a site of Ru, with a site of Ru empty 2.6 Å from its own. Nearest to the guest are 11 Ru at 2.61 to 2.71 Å."}, "B": {"r2SCAN_energy_eV": 0.07, "is": "Co on a site of Ru, with a site of Ru empty 2.7 Å from its own. Nearest to the guest are 11 Ru at 2.62 to 2.73 Å."}, "C": {"r2SCAN_energy_eV": 0.12, "is": "Co on a site of Ru, with a site of Ru empty 3.8 Å from its own. Nearest to the guest are 12 Ru at 2.60 to 2.70 Å."}}, "hops": [{"hop": 1, "between": ["A", "B"], "largest_moves": "Ru by 2.6 Å", "r2SCAN_energies_along_it_eV": [0.0, 0.45, 1.5, 1.99, 1.35, 0.47, 0.13], "is_the_highest": true, "its_moments_or_occupations_change_on_the_way": true}, {"hop": 2, "between": ["A", "A"], "largest_moves": "Co by 2.6 Å", "r2SCAN_energies_along_it_eV": [0.0, 0.32, 1.11, 1.37, 1.07, 0.36, 0.0]}], "a_sequence_of_hops_that_repeats": [1, 1, 2], "at_the_highest_saddle": "Nearest to the guest are 11 Ru at 2.38 to 2.87 Å."}, "r2SCAN_as_relaxed_by_sites_in_the_supercell_eV": {"96": 1.99}, "structures": {"about": "The cells are the host's r²SCAN ones. The atoms are those within 4.5 Å of the guest, in Å from it, as r²SCAN relaxed them. The saddle needn't lie beside the lowest form.", "space_group": "P6_3/mmc (194)", "conventional_cell_ang": [[2.704, 0.0, 0.0], [-1.352, 2.342, 0.0], [0.0, 0.0, 4.261]], "supercell_ang": [[10.817, 0.0, 0.0], [-5.408, 9.368, 0.0], [0.0, 0.0, 12.784]], "lowest_form": ["Co 0.00 0.00 0.00", "Ru -0.02 1.54 2.10", "Ru -1.35 -0.76 2.10", "Ru 1.31 -0.76 -2.15", "Ru 1.33 -2.28 -0.01", "Ru 2.64 -0.01 -0.01", "Ru -1.36 -0.76 -2.15", "Ru -0.03 1.56 -2.15", "Ru -1.36 -2.32 0.00", "Ru 1.33 2.33 -0.01", "Ru -2.71 0.01 -0.02", "Ru -1.37 2.34 -0.02", "Ru -0.01 -3.10 2.11", "Ru 2.68 1.56 2.11", "Ru -0.02 -3.10 -2.13", "Ru 2.68 1.57 -2.13", "Ru -2.73 1.58 2.11", "Ru -2.73 1.57 -2.15", "Ru 0.02 -0.01 4.23", "Ru -0.02 0.01 -4.28"], "highest_saddle": ["Co 0.00 0.00 0.00", "Ru 2.07 -0.37 1.13", "Ru -1.21 -0.81 -2.06", "Ru 0.16 1.53 -2.04", "Ru -2.57 -0.03 0.09", "Ru -1.18 2.31 0.09", "Ru -1.16 -0.79 2.21", "Ru 1.52 -0.77 -1.99", "Ru -1.18 -2.36 0.11", "Ru 0.20 1.49 2.20", "Ru 1.53 2.26 0.11", "Ru 1.48 -2.46 0.03", "Ru -2.55 1.54 -2.04", "Ru -2.53 1.55 2.23", "Ru 0.14 -3.16 -2.05", "Ru 2.87 1.50 -2.02", "Ru 0.17 -3.14 2.22", "Ru 2.91 1.63 2.30", "Ru 0.17 -0.03 -4.15", "Ru 0.20 -0.04 4.36", "Ru -3.90 -0.81 -2.04"]}, "warnings_in_any_run_including_those_set_aside": {"cutoff_below_recommended": "The cutoff of 420 eV is below the recommended 500 eV.", "changed_orbitals": "An atom's p, d or f electrons moved to other orbitals or atoms between two SCF runs.", "neb_electronic_states": "The barrier may be based on energies from two different electronic states.", "neb_end_point": "The last end point has a residual force of 0.161 eV/Å, so the barrier from this end point is underestimated."}, "run_times": ["a stretch of the search, which is many r²SCAN relaxations and elastic bands, in our DFT code, 3 runs (95 atoms): 2,614 to 6,212 s each on 32 vCPUs (AMD EPYC).", "r²SCAN single point, at the higher cutoff and on the finer mesh, in our DFT code, 6 runs (95 atoms): 654 to 2,386 s each on 16 vCPUs (AMD EPYC).", "r²SCAN single point, at the higher cutoff and on the finer mesh, in our DFT code, 6 runs (95 atoms): 378 to 1,408 s each on 32 vCPUs (AMD EPYC).", "r²SCAN relaxation and single point of a cell without the pair, in our DFT code, 3 runs (95 to 96 atoms): 349 to 805 s each on 16 vCPUs (AMD EPYC).", "r²SCAN relaxation and single point of a cell without the pair, in our DFT code (96 atoms): 509 s on 32 vCPUs (AMD EPYC)."]}